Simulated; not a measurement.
{"formula": "SrRh2Ga2", "space_group": "Fddd", "property": "dilute substitutional solute", "of": {"solute": "Cu"}, "method": {"name": "r²SCAN supercell, relaxed in a fixed cell and corrected for its strain", "program": "dft", "known_error": "In pure non-magnetic metals, plain r²SCAN missed 22 measured heats of solution by 0.13 eV on average and up to 0.5, 32 changes of volume by 0.6 Å³ and up to 3.8, with transition metals' the worst, and 18 bindings with a vacancy by 0.07 eV and up to 0.2, and all three heats at saturation were 0.3 to 0.7 eV too high; no compound was checked."}, "notes": ["One atom of Cu took the place of one of Rh or Ga or Sr in a supercell of 60 atoms that repeats every 10.5 Å, and the atoms were relaxed in the fixed cell. Each of three unlike sites was calculated."], "caution": "Some of these results are doubtful; see the notes after them.", "structure": {"origin_choice": 2, "cell": {"a": 5.785, "b": 10.507, "c": 13.393}, "sites": [["Sr", "8a", 0.125, 0.125, 0.125], ["Rh", "16g", 0.125, 0.125, 0.5082], ["Ga", "16f", 0.125, 0.4448, 0.125]], "relaxed_in": "r²SCAN", "starting_structure": "a calculated one from the Materials Project"}, "values": {"replaces": "Rh", "heat_of_solution_from_its_element_eV": 0.55, "chemical_potential_of_the_replaced_atom_for_that_heat_from_its_element_eV": -1.02, "heat_of_solution_at_saturation_eV": 0.55, "change_of_volume_Å3_per_solute_atom": -1.0}, "ground_state": {"method": "r²SCAN", "program": "dft", "energy_above_hull_meV_per_atom": 0, "magnetic_order": "none"}, "notes_on_the_results": {"notes": ["Its heat of solution on Rh is 0.55 eV, counted from fcc Cu (space group Fm-3m). That is for the growth of the host that favours the solute most, with a chemical potential, counted from the element at 0 K, of −1.02 eV for Rh, in equilibrium with solid SrGa₂ from the Materials Project. The heat would be 0.97 eV on Ga and 2.98 eV on Sr, in the growth that favours each. So those differences needn't be site preferences. The Cu prefers the site of Rh to that of Ga by 1.08 eV where the host is grown poorest in Rh, the site of Ga to that of Rh by 0.24 eV where it is poorest in Ga, and the site of Rh to that of Ga by 1.10 eV where it is poorest in Sr. None of the compounds of Cu that were calculated would form first in that growth, so the heat at saturation is the same. The higher the heat at saturation, the less dissolves.", "With the Cu on Rh, relaxing moves the nearest atoms: 4 Ga by under 0.01 Å on average. The Cu ends 0.06 Å off the site, and as nearest neighbours has 4 Ga at 2.43 to 2.46 Å. By the cell's stress and the host's bulk modulus, each atom of Cu would shrink the crystal by 1.0 Å³, or 5% of a mean atom's volume. The Cu has next to no moment.", "On Ga the Cu would change the volume by −3.3 Å³, and has 4 Rh at 2.41 to 2.60 Å and 1 Ga at 2.71 Å. On Sr it would change the volume by −7.2 Å³, ends 1.12 Å off the site, and has 2 Ga at 2.54 Å and 3 Rh at 2.69 to 2.89 Å.", "No site between the atoms was calculated. Each cell was relaxed again after the Cu had been pushed 0.3 Å off its place, so that no symmetry could hold it. That lowered the cell's energy by 0.03 eV for the lone Cu on Ga and 0.39 eV for the lone Cu on Sr, and the results above are for those forms. A lower form may still have been missed. Zero-point motion and the entropy of vibrations are left out.", "Only the neutral solute was calculated. The host's bands only touch or overlap slightly, so the real crystal may have a gap, and a charged solute may then cost less.", "The remaining notes are on the crystal's structure and ground state.", "The ground state's bands, in r²SCAN, touch or overlap only slightly, and that functional can close a real gap."]}, "run_times": {"this_property": ["Choice of a supercell: 3 s on 16 vCPUs (AMD EPYC).", "r²SCAN single point, 13 runs: from 14 s (10 atoms, 216 k-points) to 2.3 min (60 atoms, 36 k-points) on 16 vCPUs (AMD EPYC), summing to 16 min.", "r²SCAN relaxation in a fixed cell, 11 runs (60 atoms, 16 k-points): from 45 s (5 steps) to 2.2 min (8 steps) on 16 vCPUs (AMD EPYC), summing to 13 min.", "Together these used 7.9 vCPU-hours.", "Its runs, timed or not, include those on the perfect crystal, but not any shared ones behind its elements' energies and its competing phases."]}}